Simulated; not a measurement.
{"what": "Modifying a surface, as before an etch: S replaced by O, on a monolayer of WS₂", "coverage": "16 exchanges in the cell, which is 11.5 per nm², or 1 for each (1×1) cell of the unreconstructed face", "series": "The coverage changes, through 1, 4, 8, 12 and 16 in the cell.", "method": "Plane-wave PAW DFT in our DFT code, with a smooth cutoff centred on 570 eV, a Γ-centred 3×3 mesh, a dipole correction, and Gaussian smearing of 0.02 eV, extrapolated to zero. Slabs and gases were relaxed in r²SCAN+rVV10. RPBE, rev-vdW-DF2 and HSE06 are single points on the r²SCAN+rVV10 structures and lattice, and of those only rev-vdW-DF2 has dispersion. The cell keeps the untreated lattice, so a modified layer can be strained. Energies have no zero-point, thermal or spin–orbit terms, and none is a barrier. Each slab's energy had a search for lower electronic states, spin-polarised ones included (a lighter one in HSE06). Each gas is the lowest of a few shapes, in each functional's own lowest spin, which needn't be the measured ground state.", "starting_surface": "W₁₆S₃₂, over 139.3 Å². The sheet has the bulk crystal's lattice, and its lowest plane of atoms is held.", "search": "Basin hopping with short anneals, on the learned potential PET-MAD-S (1.6), which has no spin, tried 35,877 structures, with the added atoms on the surface, in its bonds and beneath it. From the lowest, 200 more were tried on another learned potential. The lowest structures on like materials and at a lower coverage (repeated at other sites) were also tried here, first on a learned potential. The surface's own atoms could move, but none was added or lost beyond the exchange, which fixes only the net composition. A structure didn't count if a molecule had come off, if two like added atoms had bonded, if one lay among the held atoms, or if it stood over 6 Å above the starting top. DFT calculated 20 of them and relaxed 2, with PET-MAD-S choosing the optimiser's steps. The lowest in this cell needn't be the real surface's form, nor one that it can reach.", "known_errors": "This surface's values haven't been checked against measurements. On elemental metals, r²SCAN+rVV10 overbound 14 measured adatoms by a mean 12% of their bonds (0.41 eV), and RPBE erred by 5%. Against nine measured enthalpies of reactions among main-group gases, the bare electronic energies were off by a mean 2% (0.16 eV) in r²SCAN+rVV10, 8% in RPBE, 5% in rev-vdW-DF2 and 2% in HSE06. Against four of tungsten's fluorides, which also lack spin–orbit coupling, r²SCAN+rVV10 overbound by a mean 7% (0.9 eV). Removal energies haven't been checked against measurements, and aren't etch rates. They can jump by several eV between coverages, with how well the hole heals. Of about 1,600 whose remaining atoms another calculation also reached, a fifth were over 10% lower with the rest in its lowest known form. RPBE's removal energies can be far below the others'. In one test each on Si, TiN and HfO₂, relaxing the slabs in RPBE at its own volume raised them by 1, 5 and 19% (up to 0.65 eV), which closed under a fifth of that difference. A second search, twice as hard and from another seed, ended over 0.05 eV a cell above or below the first in 3 of 78 plain overlayers, and in 33 of 76 rebuilt layers. Those 33 differed by a median 3% of the mean reaction energy (0.04 eV), and four by over 10%. On the same structures and one k-point, VASP differed from our DFT code by a mean 0.7% in both 173 reaction energies (0.01 eV) and 100 removal energies (0.03 eV).", "lowest_structure_in_r²SCAN+rVV10": "The added atoms lie on the surface, and break none of its back bonds.", "reaction_energies_eV (negative is downhill)": [{"reaction": "S(surface) + H₂O(g) → O(surface) + H₂S(g)", "mean_from_the_starting_surface": {"r²SCAN+rVV10": 1.33, "RPBE": 1.07, "rev-vdW-DF2": 1.26, "HSE06": 1.53}, "methods_on_its_sign": "they agree", "mean_from_12_to_16_in_the_cell": {"r²SCAN+rVV10": 1.65, "RPBE": 1.35, "rev-vdW-DF2": 1.52, "HSE06": 1.82}}, {"reaction": "S(surface) + 1/2 O₂(g) → O(surface) + 1/2 S₂(g)", "mean_from_the_starting_surface": {"r²SCAN+rVV10": -0.34, "RPBE": -0.52, "rev-vdW-DF2": -0.4, "HSE06": -0.14}, "methods_on_its_sign": "they agree"}], "taking_off_an_atom": {"about": "The energy to take one atom of the surface into the gas, alone or with ligands from within 5 Å. PET-MAD-S ranked up to 12 unlike atoms that have enough within that reach, mostly with only their own and the nearest others, and DFT relaxed what the easiest of those left behind. That had no further search, so each value is an upper bound on its reaction's energy in this cell. A lone atom was taken from a modified site. Bonds and moves are net changes, since a like atom can drop into the hole. Only these products were tried.", "from_this_surface": [{"leaves_as": "WO₃(g)", "its_unpaired_electrons_in_r²SCAN+rVV10": 0, "energy_eV": {"r²SCAN+rVV10": 12.41, "RPBE": 10.09, "rev-vdW-DF2": 11.73, "HSE06": 11.66}, "methods_on_the_sign": "they agree", "bonds_cut": {"W–S": 3, "W–O": 6}, "its_ligands": "It had 3 of its 3 ligands already.", "atoms_tried": 1, "largest_move_of_the_rest_Å": 0.13, "doubts": ["Some of these results are doubtful; see the notes after them."], "notes_on_the_results": {"doubts": ["In RPBE the program warned of: uncompensated moments, unconfirmed state.", "In rev-vdW-DF2 the program warned of: uncompensated moments."]}}], "from_the_starting_surface": [{"leaves_as": "S(g)", "its_unpaired_electrons_in_r²SCAN+rVV10": 2, "energy_eV": {"r²SCAN+rVV10": 6.28, "RPBE": 5.3, "rev-vdW-DF2": 6.19, "HSE06": 6.06}, "methods_on_the_sign": "they agree", "bonds_cut": {"W–S": 3}, "atoms_tried": 1, "largest_move_of_the_rest_Å": 0.06}]}, "the_modified_layer": {"about": "All in r²SCAN+rVV10, as means over each group. For the surface's own atoms, two numbers are the values before and after the modification. Bonds are judged by distance. A back bond joins two of the starting surface's atoms, other than H and terminal groups, and counts as broken once it's 25% longer or another atom has gone into it. ICOHP (more negative for a stronger covalent bond, and not a bond energy) and the bond order ICOBI come from our DFT code's own, still provisional projection, and compare only between bonds of the same elements. Bader's charges are left out where their basins are in doubt. Löwdin's depend on the projection, and show only trends.", "added_atoms": [{"atoms": "16 O, bonded to 3 W", "height_over_those_Å": 1.1, "Bader_charge_e": -1.12, "Löwdin_charge_e": -0.67, "O–W": {"length_Å": 2.138, "ICOHP_eV": -3.71, "ICOBI": 0.53}}], "lowest_and_highest_added_atom_over_the_starting_top_Å": [-0.45, -0.45], "mean_distance_to_the_nearest_like_added_atom_Å": {"O": 3.17}, "the_surface's_atoms": [{"atoms": "16 W, bonded to 3 O of the added atoms", "rise_Å": 0.01, "Bader_charge_e": [1.46, 1.82], "change_of_Löwdin_charge_e": 0.48, "back_bonds_an_atom": {"before": 6.0, "kept": 3.0, "lost_in_the_exchange": 3.0}, "kept_back_bonds": {"to": "S", "length_Å": [2.407, 2.413], "ICOHP_eV": [-3.75, -3.84], "ICOBI": [0.654, 0.709]}}], "broken_back_bonds_in_the_cell": 0}, "levels_eV": {"about": "The edges are the highest filled and lowest empty levels on the mesh, from the vacuum over the top face.", "edges": {"r²SCAN+rVV10": {"before": {"whole_slab": [-5.95, -3.98]}, "after": {"whole_slab": [-6.05, -5.53]}}, "HSE06": {"before": {"whole_slab": [-6.12, -3.79]}, "after": {"whole_slab": [-6.38, -5.47]}}}, "rise_of_the_vacuum_level_over_the_held_atoms'_potential": {"r²SCAN+rVV10": 1.33, "RPBE": 1.22, "rev-vdW-DF2": 1.32, "HSE06": 1.48}}, "other_structures": {"others_that_r²SCAN+rVV10_relaxed_to_within_0.01_to_0.2_eV_a_cell": 0}, "structure": {"about": "Relaxed in r²SCAN+rVV10, in Cartesian Å, and without its 0 deepest atoms.", "cell": [[12.682, 0.0, 0.0], [-6.341, 10.983, 0.0], [0.0, 0.0, 23.0]], "added": ["O 3.17 9.15 4.68", "O 7.93 0.92 4.68", "O 0.00 9.15 4.68", "O 4.76 6.41 4.68", "O 7.93 6.41 4.68", "O 9.51 3.66 4.68", "O 1.59 6.41 4.68", "O -1.58 6.41 4.68", "O 6.34 3.66 4.68", "O 6.34 9.16 4.68", "O 11.10 0.92 4.68", "O -3.17 9.16 4.68", "O 0.00 3.66 4.68", "O 4.76 0.92 4.68", "O 3.17 3.66 4.68", "O 1.59 0.92 4.68"], "others": ["W 7.93 2.75 3.58", "W 6.34 5.49 3.58", "W -3.17 5.49 3.58", "W 1.59 8.24 3.58", "W 9.51 0.00 3.58", "W 4.76 8.24 3.58", "W -1.58 8.24 3.58", "W 6.34 0.00 3.58", "W 3.17 5.49 3.58", "W 0.00 5.49 3.58", "W -4.75 8.24 3.58", "W -1.58 2.75 3.58", "W 4.76 2.75 3.58", "W 0.00 0.00 3.58", "W 3.17 0.00 3.58", "W 1.59 2.75 3.58", "S 7.93 0.92 2.01", "S 7.93 6.41 2.01", "S 9.51 3.66 2.01", "S 6.34 3.66 2.01", "S 4.76 6.41 2.01", "S -1.58 6.41 2.01", "S 3.17 9.15 2.01", "S 0.00 9.15 2.01", "S 1.59 6.41 2.01", "S -3.17 9.15 2.01", "S 11.10 0.92 2.01", "S 6.34 9.15 2.01", "S 0.00 3.66 2.01", "S 3.17 3.66 2.01", "S 4.76 0.92 2.01", "S 1.59 0.92 2.00"]}, "run_times": ["r²SCAN+rVV10 relaxation of the starting surface in our DFT code, with other functionals' single points (48 atoms): 1,010 s on 16 vCPUs (AMD EPYC 9755).", "r²SCAN+rVV10 relaxations of a gas in our DFT code, with other functionals' single points, 6 runs (1 to 4 atoms): 143 to 800 s each on 8 vCPUs (AMD EPYC, Intel Xeon).", "r²SCAN+rVV10 relaxations with the treatment undone, in our DFT code (48 atoms): 180 s on 16 vCPUs (AMD EPYC 9755).", "r²SCAN+rVV10 relaxations of the surfaces that products leave behind, in our DFT code, with other functionals' single points, 2 runs (44 to 47 atoms): 1,300 to 9,848 s each on 16 vCPUs (AMD EPYC 9755, Intel Xeon 6975P-C).", "HSE06 single points in our DFT code, from r²SCAN+rVV10's states, 2 runs (44 to 47 atoms): 56 to 89 s each on one H100.", "basin hopping on the learned potential PET-MAD-S (1.6), 2 runs (48 atoms): 5,243 to 6,630 s each on 16 vCPUs (AMD EPYC 9755).", "random changes to structures, with no calculation: 4 s on 4 vCPUs (AMD EPYC 9755).", "relaxations with a learned potential, and not DFT, 3 runs (48 atoms): 1 to 5 s each on one shared H100.", "r²SCAN+rVV10 relaxations of a coverage's candidates in our DFT code, with other functionals' single points (48 atoms): 3,576 s on 16 vCPUs (AMD EPYC 9755)."]}